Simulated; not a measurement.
{"fragment": "CH3CH2CH2", "formula": "C3H7", "face": "PtSi(011)", "about": "Part of a network of reactions for the thermal atomic layer deposition of PtSi on itself. The slab was cut from the crystal at rev-vdW-DF2's lattice (a = 5.657, b = 3.626, c = 5.967 Å), and is 8.2 Å thick, with its lowest 50% of atoms held and Si outermost. In rev-vdW-DF2 it had the lowest surface energy of 37 endings of 9 low-index faces that aren't polar, each in its smallest cell, at chemical potentials midway between those of the film's equilibria with its two neighbouring solids. In rev-vdW-DF2's tests of this slab with Cl, CO and an adatom, a finer k-mesh than the energies' moved an energy of adsorption by up to 0.02 eV (1.4%), and more held layers by 0.11 eV (9.7%), where the percentages are of those energies' mean size.", "method": "Plane-wave PAW DFT. rev-vdW-DF2 made the structures and vibrations, from starts that learned potentials proposed, and r²SCAN+rVV10, optB88-vdW and RPBE are single points on those structures. optB88-vdW is close kin to rev-vdW-DF2, so their agreement shows little, and RPBE has no dispersion, so it binds large fragments too weakly. A star marks what is adsorbed. Each fragment is alone in its cell on a clean face, where a film that grows is crowded and rough. Energies are electronic, with no zero-point energy unless they say so. The slab is Pt48Si48, with its lowest 48 atoms held, in a cell of 1.58 nm² by 25 Å, with a dipole correction. Its k-mesh is 2×2 shifted for structures and 2×2 shifted for energies, which are extrapolated from a Gaussian smearing of 0.2 eV. Each energy had a search for lower electronic states. rev-vdW-DF2's also tested for a magnet, and the other methods have spin only where it found one. Free molecules and solids were relaxed in rev-vdW-DF2 too, in cells and meshes of their own, and each method has one cutoff for them and the slab. Atoms count as bonded within 1.22 times the sum of their covalent radii plus 0.1 Å, and hollows of different stacking aren't told apart. Wavenumbers are with the slab held still, so by the reduced mass the stretch of a bond to one of its atoms is too low, by up to about half where that atom is much the lighter.", "search": "The learned potential PET-MAD relaxed 112 starts, which were made by docking it at random sites. It then tried 64 changes to the lowest. Another learned potential relaxed 144 more starts. DFT relaxed 5 of the proposed structures.", "known_errors": ["Against 9 binding energies of H, O and small molecules on Ru, Rh and Ir, derived from measurements, the mean absolute error was 0.33 eV (29% of the mean size) in rev-vdW-DF2, 0.49 (43%) in r²SCAN+rVV10, 0.33 (29%) in optB88-vdW and 0.29 (25%) in RPBE. In rev-vdW-DF2, all of them were too strong. RPBE's error is mostly that of NH₃ and two alkanes, which it binds too weakly or not at all. In rev-vdW-DF2, 7 differences between them of over 0.2 eV (0.61 on average) were 25% off, and 100% had the right sign. So rev-vdW-DF2 missed our pass mark (0.2 eV and 25%, with differences under 50% off and 85% right in sign). Trends between faces are barely tested. No measured case had a halogen, a precursor or a large ligand, or was on Mo or a compound.", "A random 75 early fragments were searched again, about three times as hard and from another seed. In rev-vdW-DF2 that found a state over 0.1 eV lower (3% of a mean formation energy) in 6 of them, by at most 0.8 eV. The larger ones among them had had about 50 to 65 starts on PET-MAD, where later ones have 112."], "first_starts_that_became_something_else_on_PET-MAD": {"CH3CHCH2* + H*": 2}, "formation_energy_eV": {"reaction": "3 CH4(g) → CH3CH2CH2* + 2.5 H2(g)", "rev-vdW-DF2": 0.62, "r²SCAN+rVV10": 0.62, "optB88-vdW": 0.58, "RPBE": 1.42, "range": "0.84 eV, 104% of their mean size (0.04 eV without RPBE)", "signs": "agree"}, "in_rev-vdW-DF2": {"bonded": "C to 1 Si", "bonds_to_the_slab_Å": {"C1–Si(s)": [1.89]}, "own_bonds_Å": {"C1–C4": 1.53, "C4–C7": 1.53}, "bader_charge_e": -0.6, "bader_charges_e": {"C1": -0.67, "C4": 0.06, "C7": 0.03}, "work_function_eV": {"clean": 5.07, "with_it": 4.84}, "largest_move_of_a_slab_atom_Å": 0.06, "structure_Å": "C1 0.00 0.00 1.83; H2 0.86 0.57 2.23; H3 0.06 -1.02 2.25; C4 -1.32 0.67 2.23; H5 -2.17 0.10 1.81; H6 -1.37 1.67 1.78; C7 -1.47 0.78 3.75; H8 -1.46 -0.21 4.22; H9 -0.66 1.38 4.19; H10 -2.42 1.26 4.02; Si(s) 0.31 -0.18 -0.02"}, "run_times": ["a search for a fragment's poses with the learned potential PET-MAD (106 atoms): 702 s on 16 vCPUs (Intel Xeon).", "relaxations with a learned potential, and not DFT (106 atoms): 23 s on one shared H100.", "rev-vdW-DF2 relaxation of a slab, 6 runs (96 to 106 atoms): 43 to 320 s each on 16 vCPUs (AMD EPYC, Intel Xeon).", "rev-vdW-DF2 single point on a slab, with a search for lower electronic states, 3 runs (96 to 106 atoms): 25 to 405 s each on 16 vCPUs (AMD EPYC, Intel Xeon).", "r²SCAN+rVV10 single point on a slab, with a search for lower electronic states, 2 runs (96 to 106 atoms): 137 to 197 s each on 16 vCPUs (AMD EPYC).", "optB88-vdW single point on a slab, with a search for lower electronic states, 2 runs (96 to 106 atoms): 42 to 44 s each on 16 vCPUs (AMD EPYC).", "RPBE single point on a slab, with a search for lower electronic states, 2 runs (96 to 106 atoms): 25 to 48 s each on 16 vCPUs (AMD EPYC).", "rev-vdW-DF2 force constants of an adsorbate by finite differences in the DFT code, 2 runs (106 atoms): 615 to 3,452 s each on 16 vCPUs (AMD EPYC, Intel Xeon)."]}